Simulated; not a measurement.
{"formula": "NiCr2GeO6", "space_group": "R3", "property": "piezoelectric response", "method": {"name": "r²SCAN+U (U = 2.4 eV on Ni and 1 eV on Cr), from the Berry phases and stresses of strained cells, the Born charges and the vibrations at Γ, at 0 K, with those charges from Berry phases, and with the electronic permittivity in HSE06, in its magnetic order", "program": "dft", "known_error": "In our tests of r²SCAN on three crystals like wurtzite, d₃₃ was 2 to 20% from the measured one, and a soft crystal's coefficients, or those whose electrons' and atoms' parts largely cancel, can be much further off; none of those tests was on a magnet."}, "notes": ["Perturbation theory here doesn't take r²SCAN with spin, so the electronic permittivity, on which k² and g rest in part, is HSE06's. In our tests HSE06's electronic permittivity was 5% below the measured one in MnO, and 7 to 25% below PBEsol+U's in four oxides.", "The coefficients are the independent ones of one domain, in Voigt's notation, with x along a and y in the plane of a and b. e is for a held strain, and d for a free crystal. Both change sign in the inverted crystal.", "The remaining notes are on the crystal's structure and ground state.", "In our tests on oxides, the gap in r²SCAN with a U missed measured ones by 0.5 eV on average, and was about as often too wide as too narrow.", "r²SCAN+U can choose the wrong magnetic order, or give one to a crystal that really has none."], "caution": "Some of these results are doubtful; see the notes after them.", "values": {"largest_longitudinal_e_C_per_m2": 0.57, "largest_longitudinal_d_pC_per_N": 1.9, "largest_shear_d_pC_per_N": 3.3, "size_of_hydrostatic_d_pC_per_N": 1.3, "largest_longitudinal_g_mV_m_per_N": 20.4, "largest_thickness_coupling_k2_percent": 0.9, "largest_shear_thickness_coupling_k2_percent": 1.5, "largest_clamped_film_e31f_C_per_m2": 0.36, "largest_harvesting_figure_GPa": 1.4, "e_C_per_m2": {"e11": -0.11, "e14": 0.07, "e15": -0.35, "e22": -0.19, "e31": -0.34, "e33": -0.22}, "d_pC_per_N": {"d11": -0.4, "d14": 0.6, "d15": -2.7, "d22": -0.9, "d31": -0.6, "d33": -0.1}, "elastic_constants_GPa": {"C11": 390, "C12": 162, "C13": 148, "C33": 351, "C44": 127, "C14": -1.7, "C15": 7.6}}, "structure": {"cell": {"a": 4.976, "c": 13.542}, "sites": [["Ni", "3a", 0, 0, 0], ["Cr", "3a", 0, 0, 0.2026], ["Cr", "3a", 0, 0, 0.704], ["Ge", "3a", 0, 0, 0.505], ["O", "9b", 0.0104, 0.357, 0.7755], ["O", "9b", 0.045, 0.6753, 0.2689]], "relaxed_in": "r²SCAN+U (U = 2.4 eV on Ni and 1 eV on Cr)", "starting_structure": "a calculated one from the Alexandria database"}, "ground_state": {"method": "r²SCAN+U", "program": "dft", "energy_above_hull_meV_per_atom": 25, "magnetic_order": "ferrimagnetic"}, "notes_on_the_results": {"notes": ["The longitudinal e is largest in size along (x, y, z) = (−0.15, 0.83, 0.55), at −0.57 C/m². Of that, −0.05 comes from the electrons with the atoms held, and −0.52 from the atoms' shifts.", "A plate's most nearly longitudinal thickness vibration has a coupling k² of up to 0.9%, with the plate's normal along (x, y, z) = (−0.13, 0.84, 0.53). Along it, the static permittivity with the cell held is 10.4, and the stiffness against stretching is 398 GPa. A shear thickness vibration's k² is up to 1.5%, with the normal along (x, y, z) = (0.29, 0.96, −0.03). Its motion is along (x, y, z) = (−0.36, 0.16, 0.92), with an e of 0.41 C/m² in size and a stiffness at zero field of 129 GPa. The static permittivity along that normal is 9.7.", "In a film that its substrate holds in the plane, the transverse coefficient e₃₁,f, which is the charge on its faces for a stretch in the plane, is up to 0.36 C/m² in size, with the film's normal along (x, y, z) = (0.06, 0.90, 0.44). With that normal, e₃₁,f is +0.36 C/m² for a stretch along (x, y, z) = (−0.61, −0.32, 0.73), against +0.12 for one across that. Of the +0.36, +0.06 comes from the electrons with the atoms held, and +0.30 from the atoms' shifts, to which the vibration at 519 cm⁻¹ (78% O and 17% Cr, by kinetic energy) gives +0.20. The harvesting figure e₃₁,f²/ε is up to 1.4 GPa, with the normal along (x, y, z) = (0.04, 0.91, 0.42), where the film's relative permittivity is 10.2.", "In size, the largest longitudinal d is 1.9 pC/N, along (x, y, z) = (−0.13, 0.87, 0.47). The largest voltage coefficient g of a plate with electrodes on its faces, which is d over the free crystal's permittivity, both along its normal, is 20.4 mV m/N, along (x, y, z) = (−0.13, 0.89, 0.44). The largest shear coefficient of any cut is 3.3 pC/N in size, with the field along (x, y, z) = (0.37, 0.93, 0.00), and the shear in a plane that contains the field. The hydrostatic coefficient, which is the polarisation that an equal pressure on all sides gives, is 1.3 pC/N in size. For a field along the polar axis, in whichever sense gives the larger result, the least of the three principal strain coefficients is 0.1 pC/N. That is no further from zero than its error of 0.8 pC/N, so its sign isn't settled.", "For comparison, the crystal was relaxed again and calculated wholly in PBEsol, with a U of 2.8 eV on Cr and 6.2 eV on Ni. Its volume there is the same. Its gap on the k-mesh is then 2.52 eV. That gives a largest longitudinal e of 0.53 C/m² and d of 1.9 pC/N. That relaxation, and any run in PBEsol with phonons or Berry phases, count in this record's times, but not in its values."]}, "run_times": {"this_property": ["r²SCAN+U finite-difference Γ-point phonons with their ground state (10 atoms, 196 k-points, spin-polarised): 2.3 min on 16 vCPUs (AMD EPYC).", "r²SCAN+U single point with Berry-phase polarisation, 6 runs (10 atoms, spin-polarised): from 17 s (6×6×6 k-mesh) to 40 s (5×5×5 k-mesh) on 4 vCPUs (AMD EPYC), summing to 2.8 min.", "r²SCAN+U single point with Berry-phase polarisation, 20 runs (10 atoms, 6×6×6 k-mesh, spin-polarised): 12 to 24 s each on 16 vCPUs, summing to 5.8 min.", "HSE06 single point (10 atoms, 4×4×4 k-mesh, spin-polarised): 21 s on 16 vCPUs (AMD EPYC).", "HSE06 DFPT permittivity and Born charges with their ground state (10 atoms, 4×4×4 k-mesh, further k-points of its own for the field's response, spin-polarised): 2.5 min on 16 vCPUs (AMD EPYC).", "PBEsol+U single point, 2 runs (10 atoms, spin-polarised): 9 s (98 k-points) and 24 s (432 k-points) on 4 vCPUs (AMD EPYC).", "PBEsol+U relaxation (10 atoms, 98 k-points, spin-polarised, 5 steps): 15 s on 4 vCPUs (AMD EPYC).", "PBEsol+U single point with band energies (10 atoms, 432 k-points, bands at 113 k-points, spin-polarised): 13 s on 16 vCPUs (AMD EPYC).", "PBEsol+U single point with band energies, 2 runs (10 atoms, 432 k-points, spin-polarised): 23 s (bands at 15 k-points) and 28 s (bands at 37 k-points) on 4 vCPUs (AMD EPYC).", "PBEsol+U DFPT Γ-point phonons, permittivity and Born charges with their ground state (10 atoms, 196 k-points, further k-points of its own for the field's response, spin-polarised): 54 s on 16 vCPUs (AMD EPYC).", "PBEsol+U single point with Berry-phase polarisation, 5 runs (10 atoms, 5×5×5 k-mesh, spin-polarised): 10 to 21 s each on 4 vCPUs (AMD EPYC), summing to 89 s.", "Together these used 3.6 vCPU-hours."]}}